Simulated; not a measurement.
{"formula": "FeGe", "space_group": "P6/mmm", "property": "relaxed structure and ground state", "method": {"name": "RPBE", "program": "dft", "in_general": "The crystal is relaxed with density functional theory in a plane-wave PAW code, using RPBE, a GGA functional, with spin. DFT starts from a learned potential's guess (PET-MAD or PET-OMat) where that lies near the starting structure, and from the starting structure too where the guess goes far. A few collinear magnetic orders are tried wherever a moment survives, and the relaxation keeps the starting symmetry unless such an order lowers it. All this is at 0 K, for perfectly ordered crystals, without zero-point energy, spin–orbit coupling, a Hubbard U or long-range dispersion forces."}, "structure": {"cell": {"a": 4.996, "c": 4.111}, "sites": [["Fe", "3f", 0.5, 0, 0], ["Ge", "1a", 0, 0, 0], ["Ge", "2d", "1/3", "2/3", 0.5]], "relaxed_in": "RPBE", "starting_structure": "a calculated one from the Materials Project", "before_relaxation": {"space_group": "P6/mmm", "cell": {"a": 4.998, "c": 4.116}, "sites": [["Fe", "3f", 0.5, 0, 0], ["Ge", "1a", 0, 0, 0], ["Ge", "2d", "1/3", "2/3", 0.5]]}}, "values": {"volume_Å3_per_atom": 14.81, "density_g_per_cm3": 7.2, "formation_energy_eV_per_atom": -0.086, "band_gap_eV": 0.0, "magnetic_order": "antiferromagnetic", "net_spin_moment_μB_per_formula_unit": 0.0, "largest_atomic_spin_moment_μB": 1.61}, "notes_on_the_results": {"notes": ["Relaxed FeGe: space group P6/mmm, 6 atoms in the primitive cell, 14.81 Å³ per atom, 7.20 g/cm³", "Neighbours: Fe has 4 Fe at 2.50 Å and 6 Ge (2 at 2.50 and 4 at 2.51 Å). Ge1 has 6 Fe at 2.50 Å. Ge2 has 6 Fe at 2.51 Å and 3 Ge at 2.88 Å.", "Formation energy: −0.086 eV per atom, from ferromagnetic bcc Fe (space group Im-3m) and Ge (space group Fd-3m).", "Magnetism: antiferromagnetic, with no net moment. Spins are parallel out to 2.50 Å, and opposed in all of the Fe–Fe pairs at 4.11 Å and in none at 4.33 Å. The spins form alternating (001) layers, 4.1 Å apart. The moments within atomic spheres, whose radii are about 0.4 of each atom's shortest bond and so grow with it, are Fe ±1.61, Ge1 ±0.10 μB.", "This is the lowest state found from 14 collinear starts. On the structure relaxed from parallel spins, rougher runs with fewer k-points give the states these energies in meV per Fe, by the share of Fe–Fe pairs that are opposed: this order (none at 2.50 Å, all at 4.09 Å and none at 4.33 Å), −14.9; parallel, 0; 1/3 at 2.50 Å, all at 4.09 Å and 2/3 at 4.33 Å, +67; 1/3 at 2.50 Å, none at 4.09 Å and 2/3 at 4.33 Å, +78. With each relaxed and with the full k-points, this state lies 16.9 meV per Fe below parallel spins. The list leaves out further states, from +107 up.", "Band gap (RPBE): none, so it is a metal. The density of states at the Fermi level, averaged over about 0.1 eV, is 0.73 per eV per atom."]}, "run_times": {"this_calculation": ["RPBE single point, 21 runs: from 4 s (6 atoms, 441 k-points, light settings) to 32 s (12 atoms, 216 k-points, spin-polarised, light settings) on 4 vCPUs (AMD EPYC), summing to 4.1 min.", "RPBE single point, 2 runs (12 atoms, spin-polarised): 19 s (600 k-points) and 30 s (480 k-points) on 16 vCPUs.", "RPBE relaxation (6 atoms, 576 k-points, spin-polarised, 6 steps): 19 s on 4 vCPUs (AMD EPYC).", "RPBE relaxation, 4 runs (12 atoms, spin-polarised): from 14 s (600 k-points, 5 steps) to 21 s (256 k-points, 7 steps) on 16 vCPUs (AMD EPYC), summing to 76 s.", "RPBE single point with band energies (12 atoms, 600 k-points, bands at 125 k-points, spin-polarised): 18 s on 16 vCPUs (AMD EPYC).", "Together these used 56 vCPU-minutes."]}}